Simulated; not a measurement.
{"property": "binding energies and charge levels of a defect pair", "host": "monoclinic HfO₂", "formula": "HfO2", "space_group": "P2_1/c", "defect": "Mg on a site of Hf next to an interstitial Li", "symbol": "Mg_Hf–Li_i", "method": "The defects' values and the gaps are calculated by DFT, and not measured. The main ones are the hybrid HSE06's, with PBE0's and r²SCAN's beside them where those were obtained. The program is the DFT code, a plane-wave PAW code, at 420 eV, with one mean-value k-point in each supercell. In every functional the cell is held at r²SCAN's lattice, and the host's sites and the distances between them are r²SCAN's. At each charge r²SCAN relaxed many starts in the small cell (sites, bonds made or broken, spins and random moves), and the best of those in the main cell. HSE06 then relaxed the best few at the charges that might be stable, with further starts where a carrier might settle on one atom. PBE0, whose gap is wider, relaxed HSE06's lowest states again. Charged cells have Kumagai and Oba's correction (Phys. Rev. B 89, 195205), by our own code, with the static permittivity. Band edges are the perfect crystal's in the same functional, a hybrid's from a coarse mesh plus r²SCAN's change to a fine one, and they aren't shifted to the measured gap. As a check of the size, r²SCAN's lowest structures were relaxed again in the large cell. There is no spin–orbit coupling, dispersion term or vibrational energy. Each run's spin is collinear and fixed. Open shells with no net spin were tried only on dangling bonds in a covalent crystal, or where some moments had turned over by themselves. Holes on separate anions were mostly tried only with parallel spins, so their net spin is undecided.", "known_error": "Against 60 measured levels of pairs, most of them in Si and none a deep one in an oxide, this method's HSE06 missed by 0.09 eV on average and by at most 0.42, so close levels or spins may be in the wrong order, and 14 of the 60 came out metastable or at or beyond a band's edge. Against 18 measured binding energies HSE06 missed by 0.21 eV on average and by at most 0.74, nearly always binding too strongly. Other functionals' values weren't checked against measurements. Levels in wide-gap oxides and nitrides are probably less sure, since they move with the share of exact exchange. The large cell moved about 95% of r²SCAN's levels and bindings by 0.09 eV or less, though it tends to move a layered host's further. Searching 61 defects again, with three times the random moves, found a lower state in HSE06 for 5 of them, by 0.2 to 0.5 eV, and at 7 of 183 stable charges.", "definitions": "The two parts are nearest neighbours of their kinds of site, and an interstitial lies beside its partner or on an atom beside it. A binding energy is the separate parts' energy less the pair's, so it's positive where they attract. At a fixed charge the parts share it in the cheapest way that their counted states allow, which may leave a hole (h⁺) or an electron (e⁻) to the crystal. At a given Fermi level each has its own stable charge, and electrons come and go at that level. A neutral defect is the lowest of its neutral state and its charged ones with their carriers given to the crystal, at the band's edge or self-trapped. Each charge has the lowest sites, shape and spin that were found for it, so a level may join states on unlike sites. Levels are thermodynamic. Stable charges, structures and unlabelled values are HSE06's. A level at or just beyond an edge is of a localised state, and may lie inside the real gap, above all where HSE06's is too narrow. Another functional's values are for the same charges, from its own valence band, and may lie outside its own gap. They're left out where no such state was obtained in it, or its lowest isn't counted. A state isn't counted if a carrier has over 30% of its weight spread on the far half of the atoms, so shallow, hydrogen-like levels are missing, and such a donor or acceptor shows as charged across the gap. Nor is one in which the host breaks down at an extreme charge, by joining its anions with more holes than the parts bring or by further atoms leaving their sites, though most that have a milder charge's shape do count, as do most pairs with v_O at +2. Such states weren't searched in full. A state's energy is its cell's less the perfect cell's, with its electrons exchanged at the valence band's top and no reservoir for its atoms. Its nearest atoms are in Å from its middle. An atom's moment is the spin in its share of the cell, which can be a neighbour's dangling bond's. A small v is a vacancy.", "notes_with_values_in_HSE06_unless_they_name_another_method": ["Some of these results are doubtful; see the notes after them."], "band_gap_eV": {"HSE06": 5.69, "PBE0": 6.45, "r2SCAN": 4.59}, "binding_energies": {"at_fixed_charge": [{"reaction": "Mg_Hf(0) + Li_i(+1) → Mg_Hf–Li_i(+1)", "binding_eV": {"HSE06": 0.58, "PBE0": 0.58, "r2SCAN": 0.58, "r2SCAN_in_the_large_cell": 0.56}}, {"reaction": "Mg_Hf(-2) + Li_i(+1) → Mg_Hf–Li_i(-1)", "binding_eV": {"HSE06": 1.24, "PBE0": 1.25, "r2SCAN": 1.22, "r2SCAN_in_the_large_cell": 1.21}}], "by_fermi_level_in_HSE06": [{"fermi_level": "the host's own trapped hole's", "reaction": "Mg_Hf(+2) + Li_i(+1) + 2 e⁻ → Mg_Hf–Li_i(+1)", "doubt": "Undecided, since in HSE06 it would move by -0.5 eV with the rearranged states that aren't counted.", "binding_eV": {"HSE06": 0.03}}, {"fermi_level": "mid-gap", "reaction": "Mg_Hf(-2) + Li_i(+1) → Mg_Hf–Li_i(-1)", "binding_eV": {"HSE06": 1.24}}, {"fermi_level": "the conduction band's bottom", "reaction": "Mg_Hf(-2) + Li_i(-1) → Mg_Hf–Li_i(-1) + 2 e⁻", "binding_eV": {"HSE06": 0.71}}], "between_neutral_defects_in_HSE06": {"binding_eV": {"HSE06": 4.7}, "with_their_carriers_in_the_crystal": []}}, "stable_charges_in_HSE06": [1, -1], "charge_transition_levels": [{"transition": "(+1/-1)", "above_valence_band_eV": {"HSE06": 0.99, "PBE0": 1.37, "r2SCAN": 0.16, "r2SCAN_in_the_large_cell": 0.16}, "below_conduction_band_in_HSE06_eV": 4.7}], "levels_of_metastable_charges_between": [{"transition": "(+1/0)", "above_valence_band_eV": {"HSE06": 1.31, "r2SCAN": 0.2}, "below_conduction_band_in_HSE06_eV": 4.38}, {"transition": "(0/-1)", "above_valence_band_eV": {"HSE06": 0.67, "r2SCAN": 0.12}, "below_conduction_band_in_HSE06_eV": 5.02}], "levels_at_or_just_beyond_an_edge_in_HSE06": [{"transition": "(-1/-2)", "above_valence_band_eV": {"HSE06": 5.8, "PBE0": 6.21, "r2SCAN": 4.94}, "below_conduction_band_in_HSE06_eV": -0.11, "below_conduction_band_in_PBE0_eV": 0.24}], "parts_alone": {"Mg_Hf": {"stable_charges_in_HSE06": [2, 1, 0, -2], "charge_transition_levels": [{"transition": "(+2/+1)", "above_valence_band_eV": {"HSE06": 0.16, "PBE0": 0.54}, "below_conduction_band_in_HSE06_eV": 5.53}, {"transition": "(+1/0)", "above_valence_band_eV": {"HSE06": 0.61, "PBE0": 0.99}, "below_conduction_band_in_HSE06_eV": 5.08}, {"transition": "(0/-2)", "above_valence_band_eV": {"HSE06": 1.32, "PBE0": 1.7, "r2SCAN": 0.48, "r2SCAN_in_the_large_cell": 0.48}, "below_conduction_band_in_HSE06_eV": 4.37}], "levels_of_metastable_charges_between": [{"transition": "(0/-1)", "above_valence_band_eV": {"HSE06": 1.61, "PBE0": 1.99, "r2SCAN": 0.58, "r2SCAN_in_the_large_cell": 0.6}, "below_conduction_band_in_HSE06_eV": 4.08}, {"transition": "(-1/-2)", "above_valence_band_eV": {"HSE06": 1.03, "PBE0": 1.42, "r2SCAN": 0.37, "r2SCAN_in_the_large_cell": 0.36}, "below_conduction_band_in_HSE06_eV": 4.66}]}, "Li_i": {"stable_charges_in_HSE06": [1, -1], "charge_transition_levels": [{"transition": "(+1/-1)", "above_valence_band_eV": {"HSE06": 5.42, "PBE0": 5.82, "r2SCAN": 4.61, "r2SCAN_in_the_large_cell": 4.6}, "below_conduction_band_in_HSE06_eV": 0.27}], "levels_of_metastable_charges_between": [{"transition": "(+1/0)", "above_valence_band_eV": {"HSE06": 5.43, "PBE0": 5.83, "r2SCAN": 4.58, "r2SCAN_in_the_large_cell": 4.58}, "below_conduction_band_in_HSE06_eV": 0.26}, {"transition": "(0/-1)", "above_valence_band_eV": {"HSE06": 5.41, "PBE0": 5.81, "r2SCAN": 4.65, "r2SCAN_in_the_large_cell": 4.63}, "below_conduction_band_in_HSE06_eV": 0.28}]}}, "states": [{"method": "HSE06", "charge": 1, "stable_for_fermi_levels_eV": [0.0, 0.99], "net_spin_μB": 0, "structure": "One O lies between the sites, with 1 O at 1.46 Å, 1 Li at 1.97 Å, 1 Mg at 2.00 Å and 2 Hf at 2.14 to 2.85 Å. One Li lies between the sites, with 5 O at 1.88 to 2.04 Å, 1 Mg at 2.40 Å and 2 Hf at 2.77 to 2.82 Å. One Mg lies 0.53 Å from a 7-fold site of Hf, with 6 O at 1.94 to 2.34 Å and 1 Li at 2.40 Å. A 3-fold site of O is empty, 1.11 Å from the O, 2.21 Å from the Li and 2.46 Å from the Mg.", "energy_eV": {"HSE06": 13596.019}, "of_which_Kumagai_Oba_correction_eV": -0.073, "nearest_atoms": ["O -0.40 0.66 -0.27", "Li 0.49 -0.98 -0.91", "Mg -0.69 -0.70 1.17", "O -1.67 0.68 -0.99", "O 1.54 -2.37 -1.61", "O -1.75 -2.12 1.98", "O 0.21 0.24 2.66", "O -1.24 -1.93 -0.74", "O 1.18 -1.46 0.91", "O 1.02 0.13 -2.53", "O -2.23 0.64 1.76", "Hf -0.13 1.79 -2.06", "Hf 2.52 2.20 0.31", "O 1.59 2.70 -1.52", "O 1.12 3.48 1.02", "O -1.19 3.23 -0.73", "Hf 2.83 -0.91 -2.38", "Hf -0.17 -3.54 -1.90", "Hf -2.77 2.11 0.35", "O 2.97 0.68 1.67", "O -0.78 -2.05 -3.34", "O 3.38 0.58 -0.92", "Hf 2.30 -3.04 0.28"], "next_state_found": {"method": "HSE06", "higher_by_eV": {"HSE06": 0.04}, "net_spin_μB": 0, "structure": "One Mg lies 0.37 Å from a 7-fold site of Hf, with 7 O at 1.99 to 2.43 Å and 1 Li at 2.31 Å. One Li lies between the sites, with 4 O at 1.84 to 2.02 Å, 1 Mg at 2.31 Å and 2 Hf at 2.72 to 2.81 Å. Those two atoms are 2.31 Å apart. Of the host's other atoms, these have drawn together: O–O from 2.79 to 1.46 Å. Of the host's other atoms, these have drawn apart: Hf–O from 2.14 to 2.98 Å."}}, {"method": "HSE06", "charge": 0, "stable_for_fermi_levels_eV": null, "net_spin_μB": 1, "structure": "One Mg lies 0.38 Å from a 7-fold site of Hf, with 6 O at 2.01 to 2.27 Å and 1 Li at 2.36 Å. One Li lies between the sites, with 5 O at 1.85 to 2.18 Å, 1 Mg at 2.36 Å and 2 Hf at 2.74 to 2.78 Å. Those two atoms are 2.36 Å apart. Its largest moments, in μB, are 0.82 on O.", "energy_eV": {"HSE06": 13597.328}, "of_which_Kumagai_Oba_correction_eV": 0}, {"method": "HSE06", "charge": -1, "stable_for_fermi_levels_eV": [0.99, 5.69], "net_spin_μB": 0, "structure": "One Mg lies 0.33 Å from a 7-fold site of Hf, with 6 O at 2.01 to 2.31 Å and 1 Li at 2.30 Å. One Li lies between the sites, with 5 O at 1.90 to 2.07 Å, 1 Mg at 2.30 Å and 1 Hf at 2.71 Å. Those two atoms are 2.30 Å apart.", "energy_eV": {"HSE06": 13597.997}, "of_which_Kumagai_Oba_correction_eV": 0.257, "nearest_atoms": ["Mg 0.64 0.20 -0.94", "Li -0.64 -0.20 0.94", "O -1.57 -1.66 1.70", "O -1.17 -0.84 -0.87", "O -0.19 0.89 -2.63", "O -0.57 1.65 0.14", "O -1.02 0.79 2.65", "O 1.18 -1.20 0.83", "O 2.19 1.36 -1.65", "O 1.70 -1.36 -1.85", "O 1.82 1.37 1.13", "Hf -2.85 -0.21 2.49", "Hf 0.18 2.37 1.97", "Hf 0.16 -2.81 2.00", "Hf -2.32 -2.35 -0.20"], "next_state_found": {"method": "HSE06", "higher_by_eV": {"HSE06": 0.38}, "net_spin_μB": 0, "structure": "One Li lies between the sites, with 4 O at 1.76 to 1.91 Å, 1 Mg at 2.38 Å and 3 Hf at 2.69 to 2.84 Å. One Mg lies on a 7-fold site of Hf, with 7 O at 1.96 to 2.45 Å and 1 Li at 2.38 Å. Those two atoms are 2.38 Å apart."}}, {"method": "HSE06", "charge": -2, "stable_for_fermi_levels_eV": null, "net_spin_μB": 1, "structure": "One Li lies between the sites, with 5 O at 1.86 to 2.13 Å, 1 Mg at 2.31 Å and 1 Hf at 2.72 Å. One Mg lies 0.33 Å from a 7-fold site of Hf, with 6 O at 2.01 to 2.30 Å and 1 Li at 2.31 Å. Those two atoms are 2.31 Å apart. Its largest moments, in μB, are 0.28 on Hf.", "energy_eV": {"HSE06": 13603.793}, "of_which_Kumagai_Oba_correction_eV": 0.639}, {"method": "HSE06", "charge": -3, "stable_for_fermi_levels_eV": null, "net_spin_μB": 0, "structure": "One Li lies between the sites, with 5 O at 1.84 to 2.22 Å, 1 Mg at 2.33 Å and 1 Hf at 2.73 Å. One Mg lies 0.32 Å from a 7-fold site of Hf, with 6 O at 2.02 to 2.28 Å and 1 Li at 2.33 Å. Those two atoms are 2.33 Å apart.", "energy_eV": {"HSE06": 13609.673}, "of_which_Kumagai_Oba_correction_eV": 1.143}, {"method": "HSE06", "charge": -4, "stable_for_fermi_levels_eV": null, "net_spin_μB": 1, "structure": "One Mg lies on a 7-fold site of Hf, with 7 O at 2.01 to 2.41 Å. One Li lies between the sites, with 4 O at 1.87 to 2.04 Å and 3 Hf at 2.42 to 2.73 Å. Those two atoms are 2.93 Å apart. Its largest moments, in μB, are 0.24 on Hf.", "energy_eV": {"HSE06": 13616.581}, "of_which_Kumagai_Oba_correction_eV": 1.93}, {"method": "HSE06", "charge": -5, "stable_for_fermi_levels_eV": null, "net_spin_μB": 0, "structure": "One Li lies between the sites, with 4 O at 1.79 to 2.09 Å and 6 Hf at 2.57 to 2.81 Å. One Mg lies on a 7-fold site of Hf, with 7 O at 1.99 to 2.49 Å. Those two atoms are 3.38 Å apart.", "energy_eV": {"HSE06": 13622.775}, "of_which_Kumagai_Oba_correction_eV": 2.894}], "search": {"charges_tried": [-5, -4, -3, -2, -1, 0, 1, 2], "r2SCAN_relaxations_in_the_small_cell": 484, "r2SCAN_relaxations_in_the_main_cell": 51, "HSE06_relaxations": 43}, "host_crystal": {"lattice": "relaxed in r²SCAN", "primitive_cell_Å": ["5.1140 0.0000 -0.0063", "0.0000 5.1815 0.0000", "-0.8642 0.0000 5.2243"], "atoms_Å": ["Hf 0.8923 0.2168 1.5230", "Hf 3.3574 4.9648 3.6950", "Hf 3.7896 2.8075 1.0828", "Hf 0.4602 2.3740 4.1351", "O -0.1845 3.8465 2.7241", "O 4.4343 1.3350 2.4938", "O 4.0022 1.2557 5.1060", "O 0.2476 3.9258 0.1120", "O 1.6318 0.8613 3.4243", "O 2.6180 4.3202 1.7937", "O 2.1859 3.4521 4.4058", "O 2.0639 1.7294 0.8121"], "static_permittivity_in_r2SCAN_xx_yy_zz": [19.8, 18.3, 15.0], "supercells": {"small": {"atoms": 96, "nearest_image_Å": 10.6}, "main": {"atoms": 144, "nearest_image_Å": 12.4, "matrix": [[-1, 2, -1], [1, 2, 1], [2, -1, -1]], "k_point": [0.23, -0.23, -0.208]}, "large": {"atoms": 288, "nearest_image_Å": 15.9}}}, "notes_on_the_results": {"notes_with_values_in_HSE06_unless_they_name_another_method": ["Mg_Hf–Li_i(+1) has more of the host's atoms off their sites than at -1, so its further carriers may be held by the rearranged host as much as by the defect.", "Mg_Hf–Li_i(+2) has a state in which atoms of the host have joined or left their sites to take the further holes, which isn't counted. It would lie under the less positive charges for a Fermi level below 0.51 eV.", "Mg_Hf(+2) has more bonds between the host's anions than at -2, so its further holes may be held by the rearranged host as much as by the defect.", "Mg_Hf(+1) has more bonds between the host's anions than at -2, so its further holes may be held by the rearranged host as much as by the defect.", "Mg_Hf(+1) has a state in which atoms of the host have joined or left their sites to take the further holes, which isn't counted. It would lie under the less positive charges for a Fermi level below 0.79 eV. The state that is given lies 0.19 eV above it.", "Mg_Hf(+2) has a state in which atoms of the host have joined or left their sites to take the further holes, which isn't counted. It would lie under the less positive charges for a Fermi level below 0.81 eV. The state that is given lies 0.86 eV above it.", "Li_i(-1) has more electrons than such parts usually hold, near the conduction band, so some may be the host's own.", "In HSE06 the host traps a hole by itself, 0.10 eV from the band's edge, so a further one that a defect holds no more than 0.05 eV deeper isn't counted."]}, "run_times": ["search of many r²SCAN relaxations, four at a time, in the small cell, 12 runs (96 to 97 atoms): 1,734 to 4,398 s each on 16 vCPUs (AMD EPYC, Intel Xeon).", "r²SCAN relaxation, in the main cell, 52 runs: 76 to 631 s each on 8 vCPUs (AMD EPYC, Intel Xeon).", "HSE06 band edges, in the primitive cell (12 atoms): 17 s on 32 vCPUs (AMD EPYC).", "r²SCAN band edges, in the primitive cell, 2 runs (12 atoms): 8 to 42 s each on 32 vCPUs (AMD EPYC).", "HSE06 relaxation, in the main cell, 44 runs: 7 to 51 s each on one H100.", "r²SCAN relaxation, in the large cell: 94 s on 32 vCPUs (AMD EPYC).", "r²SCAN relaxation, in the large cell, 4 runs: 7 to 15 s each on one H100.", "PBE0 relaxation, in the main cell, 5 runs: 6 to 14 s each on one H100.", "PBE0 band edges, in the primitive cell (12 atoms): 15 s on 32 vCPUs (AMD EPYC)."]}